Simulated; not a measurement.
{"formula": "Lu(SH)S", "space_group": "Cmc2_1", "property": "effective masses", "method": {"name": "r²SCAN+rVV10 without spin–orbit coupling or phonons, as the bare bands' conductivity masses, averaged over each edge's carriers at 300 K", "program": "The DFT code and BoltzTraP2 26.3.1", "known_error": "In our tests against HSE06 with spin–orbit coupling, r²SCAN's mean masses were 8% off for the electrons of 12 semiconductors and 13% off for the holes of nine, which were mostly too light."}, "notes": ["The layers lie in the ac plane.", "A carrier's mass is the harmonic mean over directions.", "The distance to the next band is the least at one k-point, among the states within 0.1 eV of the edge.", "Coordinates of k are in the reciprocal axes of the conventional cell.", "The remaining notes are on the crystal's structure and ground state.", "The gap in r²SCAN+rVV10 is typically 20 to 30% too narrow, by our tests."], "structure": {"cell": {"a": 3.911, "b": 16.796, "c": 5.265}, "sites": [["Lu", "4a", 0, 0.1867, 0], ["H", "4a", 0, 0.4504, 0.2899], ["S", "4a", 0, 0.2013, 0.5013], ["S", "4a", 0, 0.4218, 0.5301]], "relaxed_in": "r²SCAN+rVV10", "starting_structure": "a calculated one, made by putting other elements into a structure from the Materials Project or the Crystallography Open Database and relaxing it with the learned potential PET-OMat"}, "values": {"electron_mass_mₑ": 0.75, "electron_masses_by_direction_mₑ": {"along c": 0.51, "along a": 0.94, "along b": 1.0}, "electron_mass_within_layers_mₑ": 0.66, "electron_density_of_states_mass_mₑ": 1.2, "effective_density_of_conduction_states_at_300_K_per_cm3": 3.4e+19, "conduction_bottom_at": "near k = (0.38, 1, 0)", "distance_to_the_next_conduction_band_eV": 0.35, "hole_mass_mₑ": 0.69, "hole_masses_by_direction_mₑ": {"along a": 0.34, "along c": 0.91, "along b": 3.2}, "hole_mass_within_layers_mₑ": 0.49, "hole_density_of_states_mass_mₑ": 1.0, "effective_density_of_valence_states_at_300_K_per_cm3": 2.5e+19, "valence_top_at": "zone-boundary point k = (0, 1, 0)", "distance_to_the_next_valence_band_eV": 0.06}, "ground_state": {"method": "r²SCAN+rVV10", "program": "dft", "energy_above_hull_meV_per_atom": 27, "magnetic_order": "none"}, "run_times": {"this_property": ["r²SCAN+rVV10 single point with band energies, 3 runs (8 atoms, 60 k-points): from 8 s (bands at 1 k-point) to 18 s (bands at 68 k-points) on 4 vCPUs (Intel Xeon), summing to 40 s.", "r²SCAN+rVV10 single point with band energies, 4 runs (8 atoms, 60 k-points): from 7 s (bands at 250 k-points) to 11 s (bands at 320 k-points) on 16 vCPUs (Intel Xeon), summing to 39 s.", "BoltzTraP2, band interpolation and Boltzmann transport (8 atoms, 4 bands, 553 irreducible k-points): 23 s on 4 vCPUs (Intel Xeon).", "Together these used 15 vCPU-minutes."]}}